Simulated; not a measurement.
{"formula": "Y2MgSn2", "space_group": "Immm", "property": "orbital make-up of the electronic states", "method": {"name": "r²SCAN, with Löwdin's projections of the states", "program": "our DFT code", "known_error": "In our tests on 61 crystals, our DFT code and VASP agreed within 0.05 eV on a centre and 1 point on a share nine times in ten, but another choice of orbitals often changes a share by 10 to 60% of itself, and typically moves a centre by 0.1 eV, or by 0.3 for an early metal's d and 0.7 for a metal's p."}, "notes": ["Our DFT code projects the states on free atoms' orbitals, made orthogonal by Löwdin's method, and our own script averages over energy, so counts and shares are approximate.", "A shell's centre is the mean energy of the middle 80% of its filled states, over all its element's atoms, and its marks are the means around their 10% and 90% points. Its count includes its share of the bonds, so a formally empty shell has one too.", "Energies are from the Fermi level, and states are counted down to −17 eV. A shell may have gaps between its marks, so its centre is a mean and needn't be a level. Weight in a distant band can pull a mark far out, and the centre too.", "Densities of states are of both spins, and are converged to about 5%, except beside narrow peaks and in dips. Those at the Fermi level are averaged over about 0.1 eV, so beside a steep edge they take in its tail.", "The rest of the states lies in shells that aren't named, such as most elements' outer s, or in no orbital, as between the atoms. Most metals' empty p shells aren't projected on, so their neighbours' counts and shares take in part of that weight.", "The d shell of Y is wide enough to take in part of the neighbours' states, so its weight in the filled states and at the Fermi level can be too high.", "These states are calculated without spin–orbit coupling, which would split Sn 5p."], "caution": "The crystal's structure or ground state is in some doubt; see the notes after the results.", "values": {"filled_shells": {"Y 4d": {"electrons_per_atom": 2.2, "centre_eV": -1.74, "lower_mark_eV": -5.8, "upper_mark_eV": -0.2}, "Sn 5s": {"electrons_per_atom": 1.4, "centre_eV": -7.71, "lower_mark_eV": -9.1, "upper_mark_eV": -4.1}, "Sn 5p": {"electrons_per_atom": 3.3, "centre_eV": -2.5, "lower_mark_eV": -5.1, "upper_mark_eV": -1.0}}, "states_at_the_fermi_level_per_eV_per_atom": 0.52, "mean_states_per_eV_per_atom_in_ranges_from_the_fermi_level": {"−1.5 to 0 eV": 0.59, "−0.3 to 0 eV": 0.52, "0 to 0.3 eV": 0.49, "0 to 1.5 eV": 0.47}, "shares_at_the_fermi_level_percent": {"Y 4d": 69, "Sn 5p": 15, "Sn 5s": 2, "the rest": 14}, "states_at_the_fermi_level_per_eV_per_atom_of_its_element": {"Y 4d": 0.9, "Sn 5s": 0.03, "Sn 5p": 0.2}}, "structure": {"cell": {"a": 4.542, "b": 6.47, "c": 9.041}, "sites": [["Y", "4i", 0, 0, 0.2992], ["Mg", "2b", 0, 0.5, 0.5], ["Sn", "4g", 0, 0.2723, 0]], "relaxed_in": "r²SCAN", "starting_structure": "a calculated one from the Alexandria database"}, "ground_state": {"method": "r²SCAN", "program": "our DFT code", "energy_above_hull_meV_per_atom": 82, "magnetic_order": "ferromagnetic"}, "notes_on_the_results": {"notes": ["Within 1.5 eV of the Fermi level the density of states, per eV and atom and averaged over about 0.1 eV, is highest (0.91) at −1.40 eV. It stays above half of that from −2.68 to −0.73 eV, which reaches beyond those 1.5 eV. Within 1.5 eV of the Fermi level it is lowest (0.31) at +0.75 eV.", "The remaining notes are on the crystal's structure and ground state.", "Another structure of this formula, one built by analogy with a form of Y₂MgGe₂, in space group P4/mbm, lies 68 meV per atom below the crystal.", "DFT often gives a metal weak moments that the real one lacks, so this one's may not be real."]}, "run_times": {"this_property": ["Our DFT code, r²SCAN single point with density of states (5 atoms, 10×10×10 k-mesh, 18×18×18 k-mesh for the density of states, spin-polarised): 2.5 min on 16 vCPUs (Intel Xeon)."]}}